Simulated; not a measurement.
{"formula": "Sc6Ir5Ag", "space_group": "Immm", "property": "electric field gradients and quadrupole couplings", "method": {"name": "r²SCAN", "program": "dft", "known_error": "These runs use's own PAW data, which differ from the ground state's."}, "notes": ["The gradients are for atoms at rest. Vzz is the tensor's principal value of largest size. A coupling is the size of eQVzz/h, for the isotope's tabulated quadrupole moment Q (Stone, IAEA, INDC(NDS)-0833, 2021). A site's number counts its element's sites in the structure's order.", "Spin–orbit coupling is left out, which can move the gradients at and beside Ir. In our tests it moved some heavy elements' by next to nothing, and Bi's in Bi₂Se₃ by over half."], "caution": "Some of these results are doubtful; see the notes after them.", "structure": {"cell": {"a": 4.616, "b": 6.377, "c": 13.877}, "sites": [["Sc", "4g", 0, 0.2441, 0], ["Sc", "8l", 0, 0.2525, 0.3301], ["Ir", "2b", 0, 0.5, 0.5], ["Ir", "4i", 0, 0, 0.1656], ["Ir", "4j", 0.5, 0, 0.3338], ["Ag", "2c", 0.5, 0.5, 0]], "relaxed_in": "r²SCAN", "starting_structure": "a calculated one from the Alexandria database"}, "values": {"sites": {"Sc1": {"Vzz_1e21_V_per_m2": -1.84, "asymmetry": 0.63, "isotope": "45Sc", "quadrupole_coupling_size_MHz": 9.8, "highest_NQR_line_MHz": 2.01}, "Sc2": {"Vzz_1e21_V_per_m2": 1.28, "asymmetry": 0.62, "isotope": "45Sc", "quadrupole_coupling_size_MHz": 6.78, "highest_NQR_line_MHz": 1.39}, "Ir1": {"Vzz_1e21_V_per_m2": -2.46, "asymmetry": 0.24, "Vzz_axis": "along c", "isotope": "191Ir", "quadrupole_coupling_size_MHz": 48.6, "highest_NQR_line_MHz": 24.5}, "Ir2": {"Vzz_1e21_V_per_m2": -4.25, "asymmetry": 0.1, "Vzz_axis": "along b", "isotope": "191Ir", "quadrupole_coupling_size_MHz": 83.9, "highest_NQR_line_MHz": 42.0}, "Ir3": {"Vzz_1e21_V_per_m2": -4.69, "asymmetry": 0.23, "Vzz_axis": "along b", "isotope": "191Ir", "quadrupole_coupling_size_MHz": 92.5, "highest_NQR_line_MHz": 46.6}, "Ag": {"Vzz_1e21_V_per_m2": -0.46, "asymmetry": 0.92}}}, "ground_state": {"method": "r²SCAN", "program": "dft", "energy_above_hull_meV_per_atom": 19, "magnetic_order": "none"}, "notes_on_the_results": {"notes": ["By Löwdin's projections in the DFT code, Ir1's d orbitals hold 8.16 electrons, and dxy + dx²−y² − (dxz + dyz)/2 − dz² is +0.01, with z along the axis of Vzz; Ir2's d orbitals hold 8.14 electrons, and dxy + dx²−y² − (dxz + dyz)/2 − dz² is +0.04, with z along the axis of Vzz; Ir3's d orbitals hold 8.14 electrons, and dxy + dx²−y² − (dxz + dyz)/2 − dz² is +0.06, with z along the axis of Vzz. These counts move charge from anions to cations, so they compare only between sites with like neighbours, and to about 0.03 electron. A positive imbalance makes Vzz more positive, but uneven p orbitals, which aren't counted, often outweigh it.", "The gradient at Ir1, Ir2 and Ir3 is less sure than the known error says.", "At Sc1, Sc2 and Ag, a coarser mesh of k-points may change the gradient by up to a quarter, or by 0.04 × 10²¹ V/m² where it is small.", "Where the asymmetry is near 1, Vzz's sign and axis say little."]}, "run_times": {"this_property": ["r²SCAN single point with electric field gradients (12 atoms, 960 k-points): 50 s on 4 vCPUs (Intel Xeon).", "r²SCAN single point with electric field gradients on a coarser k-mesh as a check (12 atoms, 480 k-points): 63 s on 4 vCPUs (Intel Xeon).", "r²SCAN single point (12 atoms, 480 k-points): 14 s on 16 vCPUs (AMD EPYC).", "Together these used 11 vCPU-minutes."]}}